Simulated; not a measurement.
{"formula": "KTiBr3", "space_group": "P1", "property": "refractive index and optical absorption", "method": {"name": "r²SCAN+U+rVV10 by independent particles, moved to HSE06's gap, without excitons, local fields, phonons or spin–orbit coupling", "program": "dft", "known_error": "We have no test on magnets, and in our tests on 54 other crystals with direct gaps over 1.2 eV, it missed the refractive index measured below the gap by 3% on average."}, "notes": ["In a magnet one shift for all transitions is crude, and those within an ion's own shell, which colour many such crystals, are missing.", "The onsets share the error of HSE06's gap. In our tests on 44 magnetic insulators of 3d metals, HSE06 missed the measured gap, mostly an edge of absorption, by 0.7 eV on average, and was usually too wide.", "Coordinates of k are in the reciprocal axes of the conventional cell.", "The remaining notes are on the crystal's structure and ground state.", "In our tests on five chlorides and bromides, the gap in r²SCAN with a U was up to 1.5 eV too narrow.", "r²SCAN+U+rVV10 can choose the wrong magnetic order, or give one to a crystal that really has none.", "With a U, an order of the d orbitals can distort a crystal far more than it really does."], "caution": "The crystal's structure or ground state is in some doubt; see the notes after the results.", "structure": {"cell": {"a": 6.526, "b": 12.652, "c": 12.676, "alpha": 60.14, "beta": 89.93, "gamma": 89.94}, "sites": [["K", "1a", 0, 0, 0], ["K", "1a", 0.0006, 0.3114, 0.3479], ["K", "1a", 0.0021, 0.6487, 0.663], ["K", "1a", 0.4991, 0.6407, 0.34], ["K", "1a", 0.5006, 0.3283, 0.9923], ["K", "1a", 0.5034, 0.9918, 0.677], ["Ti", "1a", 0.138, 0.9854, 0.3363], ["Ti", "1a", 0.1387, 0.6534, 0.0031], ["Ti", "1a", 0.336, 0.3197, 0.6704], ["Ti", "1a", 0.6371, 0.653, 0.0041], ["Ti", "1a", 0.6396, 0.9861, 0.3361], ["Ti", "1a", 0.836, 0.3201, 0.6704], ["Br", "1a", 0.0844, 0.4969, 0.5077], ["Br", "1a", 0.0869, 0.1573, 0.6555], ["Br", "1a", 0.0895, 0.3073, 0.8466], ["Br", "1a", 0.3843, 0.4659, 0.1516], ["Br", "1a", 0.3859, 0.7982, 0.4775], ["Br", "1a", 0.3881, 0.6934, 0.8162], ["Br", "1a", 0.389, 0.0338, 0.1484], ["Br", "1a", 0.3889, 0.8008, 0.0442], ["Br", "1a", 0.3897, 0.1266, 0.384], ["Br", "1a", 0.585, 0.333, 0.4938], ["Br", "1a", 0.5862, 0.4831, 0.6842], ["Br", "1a", 0.5895, 0.1427, 0.8325], ["Br", "1a", 0.885, 0.5131, 0.9551], ["Br", "1a", 0.8852, 0.8386, 0.2952], ["Br", "1a", 0.8872, 0.6056, 0.1913], ["Br", "1a", 0.8881, 0.947, 0.5232], ["Br", "1a", 0.8897, 0.8411, 0.8627], ["Br", "1a", 0.8907, 0.1732, 0.188]], "relaxed_in": "r²SCAN+U+rVV10 (U = 1.4 eV on Ti)", "starting_structure": "a calculated one from the Materials Project"}, "values": {"refractive_index_at_long_wavelengths": 1.83, "electronic_permittivity": 3.34, "refractive_index_at_589_nm": 1.87, "refractive_index_at_589_nm_by_polarisation": {"nearly perpendicular to the ac plane": 1.84, "at 5° from c": 1.85, "nearly perpendicular to the bc plane": 1.92}, "birefringence_at_long_wavelengths": 0.065, "birefringence_at_589_nm": 0.081, "abbe_number": null, "onset_of_direct_absorption_at_1_per_μm_eV": 3.67, "onset_above_band_gap_eV": 1.09, "onset_of_direct_absorption_at_10_per_μm_eV": 4.32, "direct_absorption_at_589_nm_per_μm": 0, "efficiency_of_an_ideal_solar_cell_0.5_μm_thick_by_direct_absorption_percent": 1.8}, "ground_state": {"method": "r²SCAN+U+rVV10", "program": "dft", "energy_above_hull_meV_per_atom": 0, "magnetic_order": "ferrimagnetic"}, "notes_on_the_results": {"notes": ["Every transition is moved up by 0.53 eV, which makes the least direct gap 2.59 eV, as in HSE06. That is also its band gap.", "The transition across r²SCAN+U+rVV10's least direct gap, at the zone-boundary point k = (0.5, 0, 0.5), is forbidden or nearly so: its Kane energy 2|p|²/m is under 0.01 eV. The first transition at that point whose mean Kane energy is 1 eV or more lies 1.66 eV higher.", "Direct absorption that is under 1 per μm, but can still matter in a thick piece, begins at the least direct gap of 2.59 eV.", "Some polarisation reaches 1 per μm at 3.65 eV, and at 3.80 eV all of them do, a spread of 0.15 eV. The first polarisation lies nearly perpendicular to the bc plane and the last at 13° from b, 87° apart. In between, the strongest absorption falls back to 2.0 per μm, at 3.74 eV.", "Up to 10 eV, the mean ε₂, smoothed, has peaks of 1.1 at 4.4 eV, 4.1 at 7.3 eV and 4.3 at 9.0 eV.", "The mean index rises by 0.0382 from 656 to 486 nm, for an Abbe number of 22.8, which doesn't count, since the crystal absorbs at or near those wavelengths.", "Sunlight (AM1.5G) offers 5.2 mA/cm² above the band gap of 2.59 eV, of which a film 500 nm thick on a mirror, with no reflection at its front, absorbs 0.9. With only the radiative loss of a perfect absorber with that gap, a film's efficiency would be 1.8%.", "The remaining notes are on the crystal's structure and ground state.", "The crystal's relaxation moved far from the starting structure.", "The crystal's structure is within 0.1 Å of space group P6_3.", "The crystal's relaxation began in space group P6_3 with 30 atoms in the primitive cell, and didn't keep that symmetry.", "Its opposed Ti moments are equal, as in an antiferromagnet, and it counts as ferrimagnetic only because no symmetry relates their sites."]}, "run_times": {"this_property": ["HSE06 single point with band energies (30 atoms, 8 k-points, bands at 5 k-points, spin-polarised): 3.1 min on 32 vCPUs (AMD EPYC).", "r²SCAN+U+rVV10 single point with independent-particle optics, 2 runs (30 atoms, 48 k-points, spin-polarised): 8.3 min (1 k-point for the optics, 86 empty bands) and 1.9 h (188 empty bands) on 16 vCPUs (AMD EPYC).", "Together these used 33 vCPU-hours."]}}